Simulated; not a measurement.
{"formula": "FrRbAs3", "space_group": "Fmmm", "property": "refractive index and optical absorption", "method": {"name": "r²SCAN+rVV10 by independent particles, moved to HSE06's gap, without excitons, local fields, phonons or spin–orbit coupling", "program": "dft", "known_error": "In our tests on 54 crystals with direct gaps over 1.2 eV, it missed the refractive index measured below the gap by 3% on average, while Abbe numbers were about a quarter too high, and absorption near the edge was often only half the measured."}, "notes": ["Local fields, which are strong in a molecule or a molecular ion, would lower the index most along its bonds, and can halve the birefringence.", "Coordinates of k are in the reciprocal axes of the conventional cell.", "The remaining notes are on the crystal's structure and ground state.", "Nearly all the compounds of Fr from which the hull is built are copies of like elements' compounds, so a missing competing phase is likelier than usual."], "caution": "The crystal's structure or ground state is in some doubt; see the notes after the results.", "values": {"refractive_index_at_long_wavelengths": 2.69, "electronic_permittivity": 7.39, "refractive_index_at_589_nm": 1.51, "refractive_index_at_589_nm_by_polarisation": {"along a": 1.68, "along b": 1.99, "along c": 0.85}, "birefringence_at_long_wavelengths": 0.846, "birefringence_at_589_nm": 1.138, "abbe_number": null, "onset_of_direct_absorption_at_1_per_μm_eV": 1.13, "onset_above_band_gap_eV": 0.28, "onset_of_direct_absorption_at_10_per_μm_eV": 1.59, "direct_absorption_at_589_nm_per_μm": 27, "efficiency_of_an_ideal_solar_cell_0.5_μm_thick_by_direct_absorption_percent": 23.2}, "structure": {"cell": {"a": 8.967, "b": 10.33, "c": 16.293}, "sites": [["Fr", "8f", 0.25, 0.25, 0.25], ["Rb", "8h", 0, 0.2402, 0], ["As", "8i", 0, 0, 0.3545], ["As", "16n", 0.2316, 0, 0.4268]], "relaxed_in": "r²SCAN+rVV10", "starting_structure": "a guess, made by putting other elements into another crystal's structure, with its cell estimated from like compounds, by learned potentials and a fit to DFT's volumes"}, "ground_state": {"method": "r²SCAN+rVV10", "program": "dft", "energy_above_hull_meV_per_atom": 1, "magnetic_order": "none"}, "notes_on_the_results": {"notes": ["Every transition is moved up by 0.31 eV, which makes the least direct gap 0.95 eV, as in HSE06. The band gap in HSE06 is 0.85 eV, and without phonons nothing is absorbed between the two.", "The transition across r²SCAN+rVV10's least direct gap, at a point near k = (0.18, 1, 0), is weak: its Kane energy 2|p|²/m is 0.11 eV, as a mean over polarisations (0.00 along a, 0.34 along b and 0.00 along c). The first transition at that point whose mean Kane energy is 1 eV or more lies 2.29 eV higher.", "Some polarisation reaches 1 per μm at 0.97 eV, and at 1.44 eV all of them do, a spread of 0.47 eV. By axis, it is first reached at 1.12 eV along a, 0.97 eV along b and 1.44 eV along c. In between, the strongest absorption falls back to 1.3 per μm, at 1.12 eV.", "Up to 8 eV, the mean ε₂, smoothed by 0.1 eV, has peaks of 10 at 1.8 eV, 6.7 at 3.7 eV and 9.9 at 5.5 eV.", "Light of 589 nm lies above the direct gap, so the index there is the real part of a complex one, which we haven't tested and which can change fast with the wavelength. The mean index doesn't rise from 656 nm to 486, where it is 2.68 and 1.96, so it has no Abbe number.", "The mean indices, the absorption, its onsets and the efficiency are from n and k averaged over the three principal polarisations, whose permittivities are the eigenvalues of the complex tensor. The electronic permittivity is the mean of those eigenvalues in the static limit, and so needn't be the mean index squared. At 589 nm the three polarisations have indices of 0.85, 1.68 and 1.99, and coefficients 4πk/λ of 57, 23 and 1.8 per μm. Where the polarisations differ much, a real film or powder can be far from their mean, depending on its grains' size and orientation. For the first polarisation, ε₁ is negative, and a flat face would reflect 68% of the light, so the coefficient says how fast light dies away inside the crystal, and not how much of a beam is absorbed. Strong transitions at lower photon energies push at least one polarisation's ε₁ near or below zero there. Local fields and those transitions' lifetimes would move and weaken that resonance, so the values at this wavelength are only rough.", "Sunlight (AM1.5G) offers 52.3 mA/cm² above the band gap of 0.85 eV, of which a film 500 nm thick on a mirror, with no reflection at its front, absorbs 45.0 by direct transitions. With only the radiative loss of a perfect absorber with that gap, a film's efficiency would be 23.2%.", "The onsets share the error of HSE06's gap. In our tests on 27 semiconductors to which it gave under 1 eV, HSE06 missed the measured gap by 0.2 eV on average.", "The remaining notes are on the crystal's structure and ground state.", "At its size, the gap in r²SCAN+rVV10 is typically 20 to 40% too narrow, by our tests, and can be under half the real one."]}, "run_times": {"this_property": ["HSE06 single point with band energies (10 atoms, 45 k-points, bands at 7 k-points): 27 s on 32 vCPUs (Intel Xeon).", "r²SCAN+rVV10 single point with independent-particle optics, 2 runs (10 atoms, 96 k-points): 94 s (1 k-point for the optics, 18 empty bands) and 17 min (64 empty bands, k·p interpolation between the k-points) on 4 vCPUs (Intel Xeon).", "Together these used 91 vCPU-minutes."]}}